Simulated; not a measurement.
{"material": "PtZn on 6H-SiC(000-1)", "family": "contacts to silicon carbide", "design": {"semiconductor": "6H-SiC", "face": "(000-1)", "contact": "PtZn"}, "name": "PtZn on 6H-SiC(000-1)", "semiconductor": "6H-SiC", "semiconductor_face": "(000-1)", "contact": "PtZn", "contact_structure": "relaxed from COD 1522602", "contact_space_group": "P4/mmm", "spin": "none, so any magnetic order is left out", "terminating_element": null, "segregated_element": null, "method": "Periodic cells of alternating semiconductor and contact, each with two interfaces and its own orientation of the contact, which takes the strain. The learned potential PET-MAD chose each cell's endings and arrangement. Our DFT code then relaxed all but the semiconductor's middle in r²SCAN (PAW, 480 eV). A barrier joins r²SCAN's Fermi level to the bulk's HSE06 band edges through the electrostatic potential in that middle, with spin–orbit coupling in the valence edge. It is the named face's, and the interface energy is the mean of that face's and the opposite one's. The interface energy is against the bulk semiconductor and the strained contact, whose strain energy is the learned potential's, at the chemical potentials given, which are in the middle of any range that is left free, and against the pure element for any added atoms. That with no reservoir has each cell at the potentials that favour it least, of those that the two crystals allow. A relaxation has settled once its forces are under 0.12 eV/Å and the next step promises under 0.03 eV, or once they are under 0.35 eV/Å and two steps have gained under 0.03 eV.", "check_against_measurements": {"summary": "This method failed its comparison with measurements on such contacts. Against 8 published barriers of cleanly laid or reacted contacts on bare 6H-SiC, it was 0.39 eV off (root mean square), and 0.18 eV too high on average. Seven more, on oxygen-covered 3C-SiC, were 0.71 eV too low. Over all 15, the difference between two contacts was 0.51 eV off, which is worse than the 0.41 eV of predicting none, and had the right sign in only 12 of 23 pairs that differ by 0.2 eV or more. Most compounds, and interface energies, are unchecked. The calculated gaps are 0.11 to 0.14 eV under the measured ones in Hara's thesis (Kyoto University). So these values are this method's, and aren't known to be a real contact's.", "properties": {}}, "notes": ["on this polar face the barrier is rough, as the potential's slope in the semiconductor's middle is followed in a straight line to the face", "every interface is clean and at 0 K; the search lets the outer 3 to 4 Å of each crystal mix, which for a reactive metal can take up most or all of the contact, as that may be only 11 Å thick", "the search is short and can miss the lowest arrangement, and the barriers have no image lowering or band bending", "the k-mesh is shifted to leave out the zone's centre, so states at a band's very edge aren't sampled; a negative barrier means that the Fermi level lies in the band, and its size is rough", "VASP supplied the band edges' small steps from the k-mesh to the true extrema, and the spin–orbit shift", "the search could add or remove outer atoms, so the element that meets the contact needn't be the one that usually ends this face"], "electron_barrier_eV": 1.2, "hole_barrier_eV": 1.71, "hse06_band_gap_eV": 2.91, "interface_energy_J_per_m2": 1.34, "interface_energy_with_no_reservoir_J_per_m2": 2.04, "values_are": "means over the cells", "cells_without_a_result": 0, "barrier_standard_error_eV": 0.25, "barrier_standard_error_is": "from these cells' scatter", "chemical_potentials_against_the_elements_eV": {"Si": -0.36, "C": -0.36, "Pt": -0.63, "Zn": -0.63}, "cells": [{"contact_face": "(110)", "contact_strains_percent": [1.5, 0.8], "area_angstrom2": 57.4, "formula": "C63Pt28Si71Zn24", "electron_barrier_eV": 1.17, "hole_barrier_eV": 1.73, "interface_energy_J_per_m2": 1.33, "rough_electron_barrier_at_the_opposite_face_eV": 1.52, "k_mesh": [4, 4, 1], "largest_force_eV_per_angstrom": 0.077, "relaxation_settled": true, "thickest_mixed_layer_angstrom": 0.2, "contact_atoms": 52, "contact_atoms_over_3.6_angstrom_from_the_semiconductors": 29, "structure_from_the_learned_potential": {"lattice_angstrom": [[6.153, 5.329, 0.0], [-7.692, 2.664, 0.0], [-0.054, 0.453, 38.369]], "species": ["Zn", "Pt", "Zn", "Zn", "Zn", "Pt", "Pt", "Pt", "Pt", "Zn", "Zn", "Pt", "Pt", "Si", "Zn", "Pt", "Si", "Si", "Si", "Si", "Si", "Si", "Si", "C", "C", "C", "C", "C", "C", "C", "Si", "Si", "Si", "Si", "Si", "Si", "Si", "C", "C", "C", "C", "C", "C", "C", "Si", "Si", "Si", "Si", "Si", "Si", "Si", "C", "C", "C", "C", "C", "C", "C", "Si", "Si", "Si", "Si", "Si", "Si", "Si", "C", "C", "C", "C", "C", "C", "C", "Si", "Si", "Si", "Si", "Si", "Si", "Si", "C", "C", "C", "C", "C", "C", "C", "Si", "Si", "Si", "Si", "Si", "Si", "Si", "C", "C", "C", "C", "C", "C", "C", "Si", "Si", "Si", "Si", "Si", "Si", "Si", "C", "C", "C", "C", "C", "C", "C", "Si", "Si", "Si", "Si", "Si", "Si", "Si", "C", "C", "C", "C", "C", "C", "C", "Si", "Si", "Si", "Si", "Si", "Si", "Si", "C", "C", "C", "C", "C", "C", "C", "Si", "Si", "Si", "Si", "Si", "Si", "Si", "Pt", "Pt", "Pt", "Pt", "Zn", "Zn", "Pt", "Pt", "Pt", "Zn", "Zn", "Pt", "Zn", "Pt", "Zn", "Pt", "Zn", "Pt", "Zn", "Pt", "Zn", "Pt", "Zn", "Pt", "Zn", "Pt", "Zn", "Pt", "Zn", "Pt", "Zn", "Pt", "Zn", "Pt", "Zn", "Pt", "Zn"], "cartesian_positions_angstrom": [[1.943, 3.133, -14.862], [2.252, 5.785, -14.843], [-3.513, 3.126, -14.772], [4.911, 5.728, -14.756], [-0.433, 5.749, -14.704], [-3.074, 5.762, -14.758], [-6.304, 3.148, -14.726], [-0.725, 2.984, -14.682], [-4.738, 4.452, -12.805], [3.442, 4.464, -12.819], [1.091, 7.054, -12.815], [0.883, 4.309, -12.779], [-2.484, 1.844, -12.77], [0.412, 1.79, -12.756], [-1.954, 4.464, -12.753], [-1.614, 7.213, -12.545], [1.497, 4.446, -10.475], [-3.043, 1.784, -10.462], [-4.621, 4.437, -10.456], [4.715, 4.454, -10.416], [-0.095, 7.129, -10.419], [0.009, 1.781, -10.384], [-1.533, 4.433, -10.321], [3.092, 3.58, -9.846], [1.518, 6.239, -9.847], [-3.088, 3.547, -9.76], [-1.521, 0.887, -9.754], [-6.155, 3.556, -9.748], [0.002, 3.546, -9.73], [-1.532, 6.188, -9.664], [3.082, 3.562, -7.919], [1.531, 6.224, -7.919], [-1.534, 0.891, -7.87], [-3.082, 3.553, -7.873], [-6.153, 3.552, -7.868], [0.003, 3.551, -7.852], [-1.536, 6.212, -7.81], [3.07, 5.333, -7.276], [1.551, 2.669, -7.258], [-4.617, 2.658, -7.255], [-3.09, 5.33, -7.243], [-1.542, 2.666, -7.241], [0.014, 5.329, -7.237], [0.001, 0.005, -7.23], [-4.615, 2.661, -5.358], [-3.083, 5.33, -5.351], [-1.54, 2.666, -5.35], [0.009, 5.329, -5.347], [0.001, 0.005, -5.344], [1.546, 2.667, -5.358], [3.074, 5.33, -5.367], [-6.15, 3.555, -4.719], [3.077, 3.557, -4.72], [-3.08, 3.553, -4.719], [-1.537, 6.216, -4.719], [-1.542, 0.888, -4.72], [0.003, 3.551, -4.72], [1.542, 6.218, -4.718], [-6.153, 3.553, -2.831], [3.077, 3.553, -2.831], [-3.077, 3.553, -2.831], [-1.538, 6.217, -2.831], [-1.538, 0.888, -2.831], [0.0, 3.553, -2.831], [1.538, 6.217, -2.831], [0.0, 1.776, -2.204], [1.538, 4.441, -2.204], [-4.615, 4.441, -2.204], [4.615, 4.441, -2.204], [-3.077, 1.776, -2.204], [-1.538, 4.441, -2.204], [0.0, 7.105, -2.204], [0.0, 1.776, -0.317], [1.538, 4.441, -0.317], [-4.615, 4.441, -0.317], [4.615, 4.441, -0.317], [-3.077, 1.776, -0.317], [-1.538, 4.441, -0.317], [0.0, 7.105, -0.317], [-4.615, 2.664, 0.307], [-3.077, 5.329, 0.307], [-1.538, 2.664, 0.307], [0.0, 5.329, 0.307], [0.0, 0.0, 0.307], [1.538, 2.664, 0.307], [3.077, 5.329, 0.307], [-4.615, 2.664, 2.2], [-3.077, 5.329, 2.2], [-1.538, 2.664, 2.2], [0.0, 5.329, 2.2], [0.0, 0.0, 2.2], [1.538, 2.664, 2.2], [3.077, 5.329, 2.2], [0.0, 1.776, 2.831], [1.538, 4.441, 2.831], [-4.615, 4.441, 2.831], [4.615, 4.441, 2.831], [-3.077, 1.776, 2.831], [-1.538, 4.441, 2.831], [0.0, 7.105, 2.831], [0.003, 1.777, 4.718], [1.535, 4.441, 4.718], [-4.616, 4.437, 4.716], [4.617, 4.437, 4.717], [-3.076, 1.773, 4.719], [-1.541, 4.437, 4.72], [-0.0, 7.105, 4.717], [-6.152, 3.551, 5.35], [3.074, 3.549, 5.338], [-3.081, 3.546, 5.352], [-1.534, 6.214, 5.349], [-1.532, 0.886, 5.342], [-0.003, 3.552, 5.352], [1.534, 6.22, 5.349], [3.069, 3.546, 7.218], [-1.528, 0.884, 7.223], [-1.525, 6.211, 7.235], [1.534, 6.224, 7.236], [-6.153, 3.55, 7.238], [-3.085, 3.548, 7.24], [-0.005, 3.546, 7.241], [3.079, 5.328, 7.815], [-3.075, 5.335, 7.84], [-7.682, 2.655, 7.866], [1.529, 2.659, 7.869], [-1.549, 2.655, 7.869], [0.014, 5.318, 7.885], [-4.625, 2.669, 7.898], [3.087, 5.326, 9.675], [-3.07, 5.351, 9.715], [-1.508, 7.972, 9.761], [1.504, 2.661, 9.766], [-1.565, 2.65, 9.764], [0.03, 5.304, 9.794], [-4.628, 2.69, 9.817], [3.053, 3.565, 10.327], [-1.524, 0.838, 10.35], [-1.5, 6.196, 10.383], [-3.096, 3.599, 10.38], [1.599, 6.23, 10.4], [-0.054, 3.523, 10.429], [-6.176, 3.569, 10.458], [3.059, 3.86, 12.182], [4.525, 5.76, 12.189], [-2.936, 4.021, 12.214], [2.037, 6.056, 12.244], [-1.441, 5.826, 12.256], [1.212, 1.248, 12.336], [-0.236, 3.169, 12.356], [-2.407, 2.188, 13.517], [0.475, 5.016, 13.612], [-4.673, 4.763, 13.647], [-1.542, 7.651, 13.666], [-5.098, 2.248, 13.94], [1.81, 3.565, 15.518], [-0.864, 3.509, 15.562], [-3.202, 6.25, 15.6], [2.272, 6.137, 15.64], [-1.254, 0.895, 15.609], [-3.478, 3.586, 15.674], [-6.275, 3.631, 15.722], [-0.572, 6.186, 15.689], [-1.65, 7.574, 17.634], [-5.084, 2.21, 17.58], [-4.714, 4.909, 17.622], [-2.022, 4.884, 17.58], [-2.396, 2.196, 17.612], [0.262, 2.262, 17.635], [0.682, 4.871, 17.586], [3.38, 4.857, 17.635], [-3.156, 6.196, 19.624], [-0.48, 6.219, 19.592], [-6.238, 3.552, 19.603], [-3.557, 3.548, 19.595], [2.199, 6.224, 19.609], [-1.252, 0.887, 19.632], [-0.884, 3.575, 19.602], [1.824, 3.56, 19.621], [-4.702, 4.865, 21.616], [-2.0, 4.87, 21.64], [-1.616, 7.538, 21.62], [-5.12, 2.238, 21.61], [0.64, 4.89, 21.61], [3.38, 4.886, 21.575], [-2.398, 2.244, 21.615], [0.281, 2.218, 21.566]]}, "structure_relaxed_in_r2scan": {"lattice_angstrom": [[6.153, 5.329, 0.0], [-7.692, 2.664, 0.0], [-0.076, 0.471, 38.325]], "species": ["Zn", "Pt", "Zn", "Zn", "Zn", "Pt", "Pt", "Pt", "Pt", "Zn", "Zn", "Pt", "Pt", "Si", "Zn", "Pt", "Si", "Si", "Si", "Si", "Si", "Si", "Si", "C", "C", "C", "C", "C", "C", "C", "Si", "Si", "Si", "Si", "Si", "Si", "Si", "C", "C", "C", "C", "C", "C", "C", "Si", "Si", "Si", "Si", "Si", "Si", "Si", "C", "C", "C", "C", "C", "C", "C", "Si", "Si", "Si", "Si", "Si", "Si", "Si", "C", "C", "C", "C", "C", "C", "C", "Si", "Si", "Si", "Si", "Si", "Si", "Si", "C", "C", "C", "C", "C", "C", "C", "Si", "Si", "Si", "Si", "Si", "Si", "Si", "C", "C", "C", "C", "C", "C", "C", "Si", "Si", "Si", "Si", "Si", "Si", "Si", "C", "C", "C", "C", "C", "C", "C", "Si", "Si", "Si", "Si", "Si", "Si", "Si", "C", "C", "C", "C", "C", "C", "C", "Si", "Si", "Si", "Si", "Si", "Si", "Si", "C", "C", "C", "C", "C", "C", "C", "Si", "Si", "Si", "Si", "Si", "Si", "Si", "Pt", "Pt", "Pt", "Pt", "Zn", "Zn", "Pt", "Pt", "Pt", "Zn", "Zn", "Pt", "Zn", "Pt", "Zn", "Pt", "Zn", "Pt", "Zn", "Pt", "Zn", "Pt", "Zn", "Pt", "Zn", "Pt", "Zn", "Pt", "Zn", "Pt", "Zn", "Pt", "Zn", "Pt", "Zn", "Pt", "Zn"], "cartesian_positions_angstrom": [[1.937, 3.125, -14.855], [2.254, 5.782, -14.782], [-3.499, 3.123, -14.765], [4.917, 5.72, -14.762], [-0.429, 5.744, -14.685], [-3.064, 5.77, -14.721], [-6.301, 3.112, -14.712], [-0.732, 2.98, -14.673], [-4.729, 4.434, -12.819], [3.448, 4.448, -12.779], [1.095, 7.06, -12.772], [0.862, 4.294, -12.769], [-2.45, 1.841, -12.761], [0.398, 1.784, -12.77], [-1.941, 4.454, -12.745], [-1.605, 7.215, -12.56], [1.498, 4.454, -10.477], [-3.043, 1.781, -10.461], [-4.618, 4.437, -10.463], [4.719, 4.452, -10.409], [-0.106, 7.133, -10.409], [-0.002, 1.779, -10.372], [-1.529, 4.435, -10.317], [3.089, 3.578, -9.852], [1.518, 6.243, -9.852], [-3.09, 3.548, -9.763], [-1.526, 0.882, -9.745], [-6.156, 3.563, -9.756], [0.002, 3.541, -9.735], [-1.533, 6.181, -9.658], [3.082, 3.565, -7.919], [1.529, 6.227, -7.916], [-1.538, 0.889, -7.868], [-3.085, 3.553, -7.873], [-6.154, 3.555, -7.874], [0.0, 3.547, -7.854], [-1.537, 6.207, -7.81], [3.067, 5.334, -7.271], [1.55, 2.669, -7.257], [-4.62, 2.66, -7.252], [-3.092, 5.329, -7.24], [-1.544, 2.666, -7.238], [0.013, 5.326, -7.235], [0.001, 0.004, -7.23], [-4.616, 2.661, -5.355], [-3.086, 5.329, -5.349], [-1.541, 2.666, -5.349], [0.008, 5.328, -5.347], [-0.0, 0.005, -5.345], [1.544, 2.667, -5.357], [3.071, 5.33, -5.364], [-6.151, 3.555, -4.719], [3.075, 3.558, -4.718], [-3.08, 3.553, -4.717], [-1.539, 6.216, -4.72], [-1.543, 0.889, -4.72], [0.002, 3.551, -4.718], [1.54, 6.218, -4.716], [-6.153, 3.553, -2.831], [3.077, 3.553, -2.831], [-3.077, 3.553, -2.831], [-1.538, 6.217, -2.831], [-1.538, 0.888, -2.831], [0.0, 3.553, -2.831], [1.538, 6.217, -2.831], [0.0, 1.776, -2.204], [1.538, 4.441, -2.204], [-4.615, 4.441, -2.204], [4.615, 4.441, -2.204], [-3.077, 1.776, -2.204], [-1.538, 4.441, -2.204], [0.0, 7.105, -2.204], [0.0, 1.776, -0.317], [1.538, 4.441, -0.317], [-4.615, 4.441, -0.317], [4.615, 4.441, -0.317], [-3.077, 1.776, -0.317], [-1.538, 4.441, -0.317], [0.0, 7.105, -0.317], [-4.615, 2.664, 0.307], [-3.077, 5.329, 0.307], [-1.538, 2.664, 0.307], [0.0, 5.329, 0.307], [0.0, 0.0, 0.307], [1.538, 2.664, 0.307], [3.077, 5.329, 0.307], [-4.615, 2.664, 2.2], [-3.077, 5.329, 2.2], [-1.538, 2.664, 2.2], [0.0, 5.329, 2.2], [0.0, 0.0, 2.2], [1.538, 2.664, 2.2], [3.077, 5.329, 2.2], [0.0, 1.776, 2.831], [1.538, 4.441, 2.831], [-4.615, 4.441, 2.831], [4.615, 4.441, 2.831], [-3.077, 1.776, 2.831], [-1.538, 4.441, 2.831], [0.0, 7.105, 2.831], [0.007, 1.776, 4.718], [1.539, 4.441, 4.719], [-4.612, 4.437, 4.716], [4.621, 4.438, 4.719], [-3.073, 1.775, 4.719], [-1.535, 4.437, 4.721], [0.004, 7.106, 4.716], [-6.147, 3.551, 5.351], [3.078, 3.548, 5.339], [-3.076, 3.548, 5.352], [-1.528, 6.213, 5.348], [-1.529, 0.887, 5.342], [0.003, 3.55, 5.353], [1.54, 6.22, 5.348], [3.079, 3.547, 7.22], [-1.521, 0.886, 7.225], [-1.517, 6.212, 7.236], [1.542, 6.223, 7.236], [-6.142, 3.548, 7.242], [-3.077, 3.545, 7.242], [0.006, 3.548, 7.243], [3.088, 5.33, 7.816], [-3.065, 5.332, 7.835], [-7.674, 2.657, 7.865], [1.542, 2.659, 7.869], [-1.538, 2.658, 7.867], [0.024, 5.318, 7.883], [-4.615, 2.664, 7.9], [3.103, 5.326, 9.675], [-3.053, 5.342, 9.71], [-1.496, 7.977, 9.761], [1.529, 2.66, 9.771], [-1.543, 2.658, 9.762], [0.039, 5.304, 9.794], [-4.616, 2.679, 9.825], [3.09, 3.568, 10.328], [-1.513, 0.852, 10.347], [-1.489, 6.199, 10.378], [-3.083, 3.591, 10.38], [1.609, 6.215, 10.411], [-0.03, 3.523, 10.434], [-6.161, 3.568, 10.457], [3.155, 3.859, 12.185], [4.56, 5.859, 12.194], [-2.949, 3.996, 12.214], [2.023, 5.99, 12.256], [-1.464, 5.811, 12.241], [1.213, 1.231, 12.331], [-0.19, 3.171, 12.368], [-2.444, 2.192, 13.558], [0.412, 5.054, 13.635], [-4.693, 4.762, 13.648], [-1.563, 7.632, 13.662], [-5.115, 2.254, 13.934], [1.778, 3.574, 15.487], [-0.89, 3.5, 15.56], [-3.24, 6.274, 15.6], [2.241, 6.148, 15.652], [-1.277, 0.896, 15.607], [-3.491, 3.606, 15.679], [-6.292, 3.632, 15.716], [-0.606, 6.189, 15.715], [-1.67, 7.583, 17.637], [-5.115, 2.21, 17.588], [-4.736, 4.912, 17.622], [-2.042, 4.89, 17.574], [-2.417, 2.207, 17.618], [0.252, 2.266, 17.629], [0.66, 4.86, 17.588], [3.355, 4.86, 17.637], [-3.176, 6.202, 19.617], [-0.494, 6.222, 19.57], [-6.258, 3.563, 19.605], [-3.578, 3.556, 19.578], [2.182, 6.225, 19.601], [-1.268, 0.89, 19.621], [-0.901, 3.574, 19.599], [1.807, 3.562, 19.609], [-4.718, 4.879, 21.598], [-2.013, 4.874, 21.63], [-1.631, 7.53, 21.582], [-5.13, 2.248, 21.597], [0.628, 4.906, 21.576], [3.362, 4.894, 21.57], [-2.427, 2.248, 21.585], [0.259, 2.221, 21.556]]}}, {"contact_face": "(110)", "contact_strains_percent": [6.5, -3.9], "area_angstrom2": 57.4, "formula": "C56Pt27Si63Zn26", "electron_barrier_eV": 1.65, "hole_barrier_eV": 1.26, "interface_energy_J_per_m2": 1.5, "rough_electron_barrier_at_the_opposite_face_eV": 1.38, "k_mesh": [6, 4, 1], "largest_force_eV_per_angstrom": 0.078, "relaxation_settled": true, "thickest_mixed_layer_angstrom": 0.1, "contact_atoms": 53, "contact_atoms_over_3.6_angstrom_from_the_semiconductors": 34, "structure_from_the_learned_potential": {"lattice_angstrom": [[4.615, 2.664, 0.0], [-7.692, 7.993, 0.0], [2.643, -3.67, 36.07]], "species": ["Zn", "Zn", "Zn", "Zn", "Pt", "Pt", "Pt", "Pt", "Pt", "Zn", "Zn", "Pt", "Zn", "Si", "Pt", "Pt", "Si", "Si", "Si", "Si", "Si", "Si", "Si", "C", "C", "C", "C", "C", "C", "C", "Si", "Si", "Si", "Si", "Si", "Si", "Si", "C", "C", "C", "C", "C", "C", "C", "Si", "Si", "Si", "Si", "Si", "Si", "Si", "C", "C", "C", "C", "C", "C", "C", "Si", "Si", "Si", "Si", "Si", "Si", "Si", "C", "C", "C", "C", "C", "C", "C", "Si", "Si", "Si", "Si", "Si", "Si", "Si", "C", "C", "C", "C", "C", "C", "C", "Si", "Si", "Si", "Si", "Si", "Si", "Si", "C", "C", "C", "C", "C", "C", "C", "Si", "Si", "Si", "Si", "Si", "Si", "Si", "C", "C", "C", "C", "C", "C", "C", "Si", "Si", "Si", "Si", "Si", "Si", "Si", "C", "C", "C", "C", "C", "C", "C", "Si", "Si", "Si", "Si", "Si", "Si", "Pt", "Pt", "Pt", "Pt", "Zn", "Pt", "Zn", "Zn", "Pt", "Zn", "Pt", "Zn", "Zn", "Zn", "Pt", "Zn", "Pt", "Zn", "Pt", "Zn", "Pt", "Zn", "Pt", "Zn", "Pt", "Zn", "Pt", "Zn", "Pt", "Zn", "Pt", "Zn", "Pt", "Zn", "Pt", "Zn", "Pt", "Zn"], "cartesian_positions_angstrom": [[2.575, 3.835, -14.812], [-6.897, 7.907, -14.761], [-0.603, 5.086, -14.676], [-3.661, 6.561, -14.649], [-4.507, 9.197, -14.78], [0.211, 2.54, -14.805], [-2.932, 3.86, -14.748], [-1.161, 7.637, -14.472], [1.179, 4.499, -12.759], [1.663, 1.87, -12.762], [-2.976, 8.496, -12.785], [-5.455, 7.329, -12.76], [-1.23, 3.253, -12.765], [0.312, 6.865, -12.675], [3.965, 3.203, -12.548], [-2.386, 5.758, -12.509], [-6.065, 7.13, -10.489], [3.132, 1.867, -10.455], [-3.027, 7.007, -10.444], [-0.059, 1.713, -10.423], [1.487, 4.455, -10.414], [-1.611, 4.496, -10.389], [0.005, 7.09, -10.344], [-3.034, 8.873, -9.888], [-0.054, 3.532, -9.814], [1.565, 0.922, -9.826], [-4.588, 6.21, -9.758], [-3.086, 3.548, -9.713], [3.027, 3.575, -9.697], [-1.511, 6.224, -9.665], [-3.063, 8.88, -7.935], [1.547, 0.903, -7.912], [-0.02, 3.545, -7.888], [-4.607, 6.221, -7.871], [3.06, 3.558, -7.84], [-3.077, 3.551, -7.84], [-1.532, 6.218, -7.812], [-7.683, 7.99, -7.287], [-4.605, 8.006, -7.283], [1.52, 2.662, -7.253], [-1.538, 8.008, -7.249], [0.004, 5.314, -7.23], [-1.541, 2.666, -7.226], [-3.08, 5.33, -7.224], [-4.61, 8.001, -5.37], [-3.08, 5.331, -5.339], [-1.54, 8.004, -5.352], [-1.536, 2.666, -5.341], [0.003, 5.322, -5.341], [0.006, -0.004, -5.372], [1.533, 2.661, -5.356], [1.54, 0.885, -4.729], [-4.616, 6.226, -4.722], [-3.078, 8.885, -4.724], [-3.076, 3.552, -4.712], [-1.536, 6.221, -4.719], [3.078, 3.547, -4.727], [0.002, 3.55, -4.71], [1.538, 0.888, -2.831], [-4.615, 6.217, -2.831], [-3.077, 8.882, -2.831], [-3.077, 3.553, -2.831], [-1.538, 6.217, -2.831], [3.077, 3.553, -2.831], [0.0, 3.553, -2.831], [0.0, 1.776, -2.204], [-6.153, 7.105, -2.204], [-4.615, 9.77, -2.204], [0.0, 7.105, -2.204], [-3.077, 7.105, -2.204], [1.538, 4.441, -2.204], [-1.538, 4.441, -2.204], [0.0, 1.776, -0.317], [-6.153, 7.105, -0.317], [-4.615, 9.77, -0.317], [0.0, 7.105, -0.317], [-3.077, 7.105, -0.317], [1.538, 4.441, -0.317], [-1.538, 4.441, -0.317], [-4.615, 7.993, 0.307], [-3.077, 5.329, 0.307], [-1.538, 7.993, 0.307], [-1.538, 2.664, 0.307], [0.0, 5.329, 0.307], [0.0, 0.0, 0.307], [1.538, 2.664, 0.307], [-4.615, 7.993, 2.2], [-3.077, 5.329, 2.2], [-1.538, 7.993, 2.2], [-1.538, 2.664, 2.2], [0.0, 5.329, 2.2], [0.0, 0.0, 2.2], [1.538, 2.664, 2.2], [0.0, 1.776, 2.831], [-6.153, 7.105, 2.831], [-4.615, 9.77, 2.831], [0.0, 7.105, 2.831], [-3.077, 7.105, 2.831], [1.538, 4.441, 2.831], [-1.538, 4.441, 2.831], [0.008, 1.784, 4.716], [-6.155, 7.103, 4.721], [-4.611, 9.767, 4.717], [-0.008, 7.092, 4.723], [-3.069, 7.101, 4.727], [1.529, 4.442, 4.714], [-1.541, 4.441, 4.726], [1.547, 0.882, 5.361], [-4.617, 6.218, 5.336], [-3.08, 8.885, 5.372], [-3.079, 3.549, 5.332], [-1.549, 6.215, 5.37], [3.086, 3.551, 5.319], [-0.002, 3.546, 5.346], [3.081, 3.572, 7.186], [-4.613, 6.197, 7.212], [-6.134, 8.891, 7.253], [-3.134, 3.513, 7.232], [-3.065, 8.886, 7.271], [-0.018, 3.604, 7.264], [-1.512, 6.171, 7.306], [-0.0, 5.321, 7.856], [1.552, 2.671, 7.812], [-1.551, 2.667, 7.826], [-1.541, 8.001, 7.862], [-3.098, 5.292, 7.852], [-4.599, 7.973, 7.898], [0.006, 0.034, 7.884], [1.678, 3.039, 9.627], [-1.814, 2.409, 9.661], [-3.497, 5.114, 9.678], [-1.238, 7.947, 9.722], [-4.502, 7.822, 9.769], [-0.039, 0.222, 9.747], [-2.772, 6.882, 11.064], [-4.654, 9.749, 11.052], [0.115, 2.211, 11.096], [-6.25, 7.161, 11.23], [-0.184, 5.092, 11.189], [-2.518, 3.824, 11.315], [4.112, 2.847, 13.203], [-4.521, 6.915, 13.24], [1.389, 4.121, 13.195], [-2.236, 8.293, 13.265], [-1.924, 5.627, 13.397], [0.499, 6.742, 13.332], [-1.038, 2.984, 13.311], [1.781, 1.456, 13.254], [-2.505, 3.473, 15.353], [-0.202, 4.831, 15.235], [0.396, 2.107, 15.283], [2.696, 3.478, 15.34], [-0.918, 7.552, 15.335], [-3.25, 6.2, 15.46], [-4.11, 8.864, 15.083], [-6.42, 7.517, 15.248], [1.215, 4.165, 17.359], [-1.05, 2.796, 17.392], [4.325, 2.85, 17.29], [2.041, 1.51, 17.265], [-1.656, 5.424, 17.367], [0.604, 6.825, 17.346], [-4.921, 6.89, 17.282], [-2.622, 8.216, 17.242], [0.521, 2.149, 19.382], [2.787, 3.514, 19.33], [-4.124, 8.859, 19.299], [-6.437, 7.505, 19.302], [-2.572, 3.468, 19.435], [-0.186, 4.771, 19.48], [-1.021, 7.513, 19.225], [-3.323, 6.19, 19.231]]}, "structure_relaxed_in_r2scan": {"lattice_angstrom": [[4.615, 2.664, 0.0], [-7.692, 7.993, 0.0], [2.637, -3.685, 36.069]], "species": ["Zn", "Zn", "Zn", "Zn", "Pt", "Pt", "Pt", "Pt", "Pt", "Zn", "Zn", "Pt", "Zn", "Si", "Pt", "Pt", "Si", "Si", "Si", "Si", "Si", "Si", "Si", "C", "C", "C", "C", "C", "C", "C", "Si", "Si", "Si", "Si", "Si", "Si", "Si", "C", "C", "C", "C", "C", "C", "C", "Si", "Si", "Si", "Si", "Si", "Si", "Si", "C", "C", "C", "C", "C", "C", "C", "Si", "Si", "Si", "Si", "Si", "Si", "Si", "C", "C", "C", "C", "C", "C", "C", "Si", "Si", "Si", "Si", "Si", "Si", "Si", "C", "C", "C", "C", "C", "C", "C", "Si", "Si", "Si", "Si", "Si", "Si", "Si", "C", "C", "C", "C", "C", "C", "C", "Si", "Si", "Si", "Si", "Si", "Si", "Si", "C", "C", "C", "C", "C", "C", "C", "Si", "Si", "Si", "Si", "Si", "Si", "Si", "C", "C", "C", "C", "C", "C", "C", "Si", "Si", "Si", "Si", "Si", "Si", "Pt", "Pt", "Pt", "Pt", "Zn", "Pt", "Zn", "Zn", "Pt", "Zn", "Pt", "Zn", "Zn", "Zn", "Pt", "Zn", "Pt", "Zn", "Pt", "Zn", "Pt", "Zn", "Pt", "Zn", "Pt", "Zn", "Pt", "Zn", "Pt", "Zn", "Pt", "Zn", "Pt", "Zn", "Pt", "Zn", "Pt", "Zn"], "cartesian_positions_angstrom": [[2.567, 3.848, -14.836], [-6.882, 7.919, -14.786], [-0.606, 5.084, -14.68], [-3.636, 6.586, -14.676], [-4.501, 9.223, -14.794], [0.205, 2.547, -14.809], [-2.942, 3.883, -14.76], [-1.116, 7.624, -14.468], [1.206, 4.508, -12.779], [1.678, 1.886, -12.752], [-2.962, 8.476, -12.806], [-5.448, 7.339, -12.784], [-1.228, 3.285, -12.752], [0.306, 6.832, -12.661], [3.998, 3.2, -12.589], [-2.45, 5.778, -12.523], [-6.067, 7.125, -10.499], [3.131, 1.866, -10.44], [-3.032, 7.004, -10.434], [-0.068, 1.699, -10.425], [1.492, 4.445, -10.418], [-1.616, 4.493, -10.379], [0.009, 7.086, -10.322], [-3.034, 8.869, -9.89], [-0.056, 3.526, -9.824], [1.562, 0.915, -9.828], [-4.594, 6.207, -9.754], [-3.086, 3.539, -9.71], [3.02, 3.573, -9.689], [-1.51, 6.224, -9.666], [-3.063, 8.875, -7.929], [1.546, 0.902, -7.908], [-0.024, 3.54, -7.887], [-4.608, 6.218, -7.87], [3.054, 3.56, -7.84], [-3.077, 3.546, -7.841], [-1.529, 6.217, -7.814], [-7.687, 7.989, -7.286], [-4.607, 8.004, -7.278], [1.519, 2.661, -7.247], [-1.537, 8.005, -7.244], [0.003, 5.311, -7.228], [-1.543, 2.665, -7.218], [-3.079, 5.328, -7.225], [-4.611, 7.999, -5.367], [-3.081, 5.328, -5.34], [-1.541, 8.001, -5.35], [-1.538, 2.665, -5.337], [0.001, 5.32, -5.339], [0.005, -0.004, -5.37], [1.53, 2.66, -5.352], [1.538, 0.885, -4.729], [-4.617, 6.223, -4.722], [-3.078, 8.884, -4.725], [-3.079, 3.551, -4.712], [-1.538, 6.219, -4.72], [3.078, 3.546, -4.728], [0.0, 3.549, -4.709], [1.538, 0.888, -2.831], [-4.615, 6.217, -2.831], [-3.077, 8.882, -2.831], [-3.077, 3.553, -2.831], [-1.538, 6.217, -2.831], [3.077, 3.553, -2.831], [0.0, 3.553, -2.831], [0.0, 1.776, -2.204], [-6.153, 7.105, -2.204], [-4.615, 9.77, -2.204], [0.0, 7.105, -2.204], [-3.077, 7.105, -2.204], [1.538, 4.441, -2.204], [-1.538, 4.441, -2.204], [0.0, 1.776, -0.317], [-6.153, 7.105, -0.317], [-4.615, 9.77, -0.317], [0.0, 7.105, -0.317], [-3.077, 7.105, -0.317], [1.538, 4.441, -0.317], [-1.538, 4.441, -0.317], [-4.615, 7.993, 0.307], [-3.077, 5.329, 0.307], [-1.538, 7.993, 0.307], [-1.538, 2.664, 0.307], [0.0, 5.329, 0.307], [0.0, 0.0, 0.307], [1.538, 2.664, 0.307], [-4.615, 7.993, 2.2], [-3.077, 5.329, 2.2], [-1.538, 7.993, 2.2], [-1.538, 2.664, 2.2], [0.0, 5.329, 2.2], [0.0, 0.0, 2.2], [1.538, 2.664, 2.2], [0.0, 1.776, 2.831], [-6.153, 7.105, 2.831], [-4.615, 9.77, 2.831], [0.0, 7.105, 2.831], [-3.077, 7.105, 2.831], [1.538, 4.441, 2.831], [-1.538, 4.441, 2.831], [0.007, 1.785, 4.718], [-6.155, 7.107, 4.722], [-4.613, 9.766, 4.719], [-0.006, 7.094, 4.723], [-3.07, 7.106, 4.728], [1.531, 4.444, 4.715], [-1.539, 4.444, 4.726], [1.545, 0.883, 5.363], [-4.616, 6.219, 5.331], [-3.08, 8.891, 5.373], [-3.077, 3.551, 5.333], [-1.548, 6.219, 5.369], [3.084, 3.552, 5.319], [-0.001, 3.55, 5.347], [3.082, 3.578, 7.18], [-4.609, 6.2, 7.199], [-6.138, 8.89, 7.256], [-3.124, 3.522, 7.228], [-3.069, 8.891, 7.275], [-0.015, 3.604, 7.257], [-1.514, 6.181, 7.298], [0.001, 5.326, 7.864], [1.551, 2.674, 7.81], [-1.548, 2.674, 7.826], [-1.538, 8.01, 7.856], [-3.095, 5.296, 7.848], [-4.599, 7.97, 7.902], [-0.001, 0.043, 7.898], [1.703, 3.038, 9.612], [-1.789, 2.419, 9.658], [-3.485, 5.135, 9.668], [-1.241, 7.993, 9.703], [-4.497, 7.795, 9.774], [-0.059, 0.238, 9.768], [-2.72, 6.88, 11.057], [-4.672, 9.715, 11.051], [0.144, 2.264, 11.112], [-6.274, 7.176, 11.248], [-0.129, 5.083, 11.123], [-2.499, 3.845, 11.309], [4.107, 2.843, 13.188], [-4.494, 6.928, 13.188], [1.379, 4.094, 13.194], [-2.192, 8.276, 13.258], [-1.936, 5.608, 13.395], [0.466, 6.74, 13.297], [-1.058, 2.973, 13.314], [1.777, 1.428, 13.251], [-2.544, 3.473, 15.336], [-0.216, 4.821, 15.21], [0.409, 2.107, 15.29], [2.7, 3.48, 15.325], [-0.919, 7.535, 15.364], [-3.259, 6.2, 15.446], [-4.09, 8.853, 15.069], [-6.409, 7.515, 15.243], [1.201, 4.163, 17.346], [-1.067, 2.795, 17.369], [4.314, 2.851, 17.276], [2.044, 1.504, 17.244], [-1.653, 5.418, 17.355], [0.61, 6.82, 17.35], [-4.918, 6.888, 17.278], [-2.628, 8.218, 17.232], [0.524, 2.151, 19.349], [2.786, 3.519, 19.314], [-4.136, 8.863, 19.276], [-6.448, 7.505, 19.292], [-2.568, 3.462, 19.426], [-0.183, 4.77, 19.474], [-1.028, 7.512, 19.207], [-3.33, 6.186, 19.22]]}}, {"contact_face": "(100)", "contact_strains_percent": [3.4, -6.7], "area_angstrom2": 57.4, "formula": "C56Pt30Si64Zn24", "electron_barrier_eV": 0.79, "hole_barrier_eV": 2.12, "interface_energy_J_per_m2": 1.18, "rough_electron_barrier_at_the_opposite_face_eV": 1.83, "k_mesh": [6, 4, 1], "largest_force_eV_per_angstrom": 0.062, "relaxation_settled": true, "thickest_mixed_layer_angstrom": 0.0, "contact_atoms": 54, "contact_atoms_over_3.6_angstrom_from_the_semiconductors": 34, "structure_from_the_learned_potential": {"lattice_angstrom": [[4.615, 2.664, 0.0], [-7.692, 7.993, 0.0], [4.949, -2.48, 35.79]], "species": ["Pt", "Pt", "Pt", "Pt", "Pt", "Pt", "Zn", "Zn", "Zn", "Zn", "Zn", "Zn", "Pt", "Pt", "Pt", "Pt", "Pt", "Pt", "Si", "Si", "Si", "Si", "Si", "Si", "Si", "Si", "C", "C", "C", "C", "C", "C", "C", "Si", "Si", "Si", "Si", "Si", "Si", "Si", "C", "C", "C", "C", "C", "C", "C", "Si", "Si", "Si", "Si", "Si", "Si", "Si", "C", "C", "C", "C", "C", "C", "C", "Si", "Si", "Si", "Si", "Si", "Si", "Si", "C", "C", "C", "C", "C", "C", "C", "Si", "Si", "Si", "Si", "Si", "Si", "Si", "C", "C", "C", "C", "C", "C", "C", "Si", "Si", "Si", "Si", "Si", "Si", "Si", "C", "C", "C", "C", "C", "C", "C", "Si", "Si", "Si", "Si", "Si", "Si", "Si", "C", "C", "C", "C", "C", "C", "C", "Si", "Si", "Si", "Si", "Si", "Si", "Si", "C", "C", "C", "C", "C", "C", "C", "Si", "Si", "Si", "Si", "Si", "Si", "Si", "Pt", "Pt", "Pt", "Pt", "Pt", "Pt", "Zn", "Zn", "Zn", "Zn", "Zn", "Zn", "Pt", "Pt", "Pt", "Pt", "Pt", "Pt", "Zn", "Zn", "Zn", "Zn", "Zn", "Zn", "Pt", "Pt", "Pt", "Pt", "Pt", "Pt", "Zn", "Zn", "Zn", "Zn", "Zn", "Zn"], "cartesian_positions_angstrom": [[-5.83, 6.376, -15.776], [-3.546, 7.748, -15.776], [0.14, 1.437, -15.75], [-1.769, 4.74, -15.747], [2.402, 2.798, -15.713], [0.541, 6.018, -15.709], [-1.89, 2.466, -14.672], [-5.58, 8.516, -14.274], [-1.574, 6.904, -14.26], [-3.236, 9.905, -14.238], [-3.814, 5.576, -14.224], [0.417, 3.797, -14.173], [-1.74, 4.502, -12.817], [-0.048, 1.574, -12.817], [-5.889, 6.462, -12.759], [-3.512, 7.676, -12.752], [0.306, 6.238, -12.716], [2.484, 2.47, -12.714], [2.253, 4.85, -12.331], [-3.122, 7.148, -10.48], [-6.14, 7.048, -10.481], [0.023, 7.038, -10.447], [3.03, 1.831, -10.445], [-1.559, 4.456, -10.44], [0.002, 1.754, -10.44], [1.573, 4.463, -10.198], [-1.569, 6.24, -9.812], [-6.15, 8.848, -9.812], [-4.603, 6.176, -9.804], [-3.108, 8.916, -9.803], [-0.006, 3.552, -9.784], [-3.064, 3.582, -9.664], [3.106, 3.553, -9.665], [-1.547, 6.228, -7.906], [-6.15, 8.871, -7.906], [-4.609, 6.211, -7.906], [-3.08, 8.892, -7.906], [-0.01, 3.548, -7.874], [-3.075, 3.571, -7.819], [3.093, 3.547, -7.819], [-4.612, 7.991, -7.273], [-1.54, 8.0, -7.273], [-0.013, 5.331, -7.25], [1.534, 2.655, -7.25], [-3.075, 5.35, -7.235], [-7.674, 7.986, -7.233], [-1.536, 2.668, -7.215], [-4.613, 7.993, -5.369], [-3.077, 5.341, -5.349], [-1.538, 7.996, -5.369], [-1.536, 2.666, -5.336], [-0.006, 5.331, -5.354], [0.01, -0.005, -5.348], [1.536, 2.66, -5.353], [1.544, 0.887, -4.718], [-4.619, 6.22, -4.721], [-3.076, 8.877, -4.721], [-3.08, 3.558, -4.718], [-1.538, 6.223, -4.718], [3.078, 3.548, -4.718], [0.002, 3.555, -4.714], [1.538, 0.888, -2.831], [-4.615, 6.217, -2.831], [-3.077, 8.882, -2.831], [-3.077, 3.553, -2.831], [-1.538, 6.217, -2.831], [3.077, 3.553, -2.831], [0.0, 3.553, -2.831], [0.0, 1.776, -2.204], [-6.153, 7.105, -2.204], [-4.615, 9.77, -2.204], [0.0, 7.105, -2.204], [-3.077, 7.105, -2.204], [1.538, 4.441, -2.204], [-1.538, 4.441, -2.204], [0.0, 1.776, -0.317], [-6.153, 7.105, -0.317], [-4.615, 9.77, -0.317], [0.0, 7.105, -0.317], [-3.077, 7.105, -0.317], [1.538, 4.441, -0.317], [-1.538, 4.441, -0.317], [-4.615, 7.993, 0.307], [-3.077, 5.329, 0.307], [-1.538, 7.993, 0.307], [-1.538, 2.664, 0.307], [0.0, 5.329, 0.307], [0.0, 0.0, 0.307], [1.538, 2.664, 0.307], [-4.615, 7.993, 2.2], [-3.077, 5.329, 2.2], [-1.538, 7.993, 2.2], [-1.538, 2.664, 2.2], [0.0, 5.329, 2.2], [0.0, 0.0, 2.2], [1.538, 2.664, 2.2], [0.0, 1.776, 2.831], [-6.153, 7.105, 2.831], [-4.615, 9.77, 2.831], [0.0, 7.105, 2.831], [-3.077, 7.105, 2.831], [1.538, 4.441, 2.831], [-1.538, 4.441, 2.831], [0.002, 1.771, 4.721], [-6.153, 7.104, 4.722], [-4.622, 9.77, 4.706], [-0.002, 7.106, 4.722], [-3.078, 7.096, 4.706], [1.54, 4.443, 4.708], [-1.534, 4.438, 4.708], [1.549, 0.886, 5.372], [-4.61, 6.224, 5.372], [-3.092, 8.87, 5.325], [-3.071, 3.555, 5.342], [-1.544, 6.207, 5.347], [3.067, 3.55, 5.347], [0.007, 3.553, 5.342], [-3.102, 8.865, 7.19], [0.012, 3.557, 7.221], [-3.064, 3.556, 7.221], [3.061, 3.552, 7.23], [-1.545, 6.199, 7.23], [-6.141, 8.886, 7.267], [-4.603, 6.22, 7.267], [4.598, 2.666, 7.782], [-1.544, 7.973, 7.785], [-1.523, 2.661, 7.841], [0.009, 5.339, 7.84], [1.535, 2.668, 7.91], [-3.072, 5.32, 7.91], [-4.617, 7.989, 7.99], [-2.935, 10.275, 9.564], [-1.802, 8.306, 9.566], [0.137, 5.66, 9.682], [-1.179, 2.613, 9.685], [1.214, 2.688, 9.805], [-3.216, 5.029, 9.806], [-4.528, 8.039, 10.0], [1.681, 4.646, 11.096], [-1.285, 4.461, 11.096], [3.2, 2.204, 11.253], [-2.637, 6.997, 11.259], [-4.995, 5.865, 11.355], [1.039, 0.731, 11.36], [-2.447, 9.24, 12.858], [-1.075, 1.675, 12.854], [-0.62, 6.222, 12.855], [1.152, 2.958, 12.924], [-3.012, 4.843, 12.924], [-4.683, 7.95, 12.931], [-0.904, 3.94, 14.138], [1.425, 5.235, 14.14], [-5.004, 5.73, 14.287], [0.925, 0.789, 14.286], [3.235, 2.132, 14.296], [-2.685, 7.057, 14.298], [-0.618, 6.14, 15.677], [-2.42, 9.255, 15.777], [-1.142, 1.717, 15.676], [-2.937, 4.808, 15.696], [-4.727, 7.924, 15.769], [1.161, 3.039, 15.695], [-4.981, 5.69, 17.17], [0.902, 0.829, 17.168], [-0.883, 3.926, 17.074], [-2.664, 7.02, 17.164], [3.213, 2.17, 17.162], [1.424, 5.258, 17.075], [-0.603, 6.114, 18.564], [-2.424, 9.256, 18.684], [-1.155, 1.74, 18.563], [-2.922, 4.788, 18.582], [-4.73, 7.925, 18.556], [1.153, 3.059, 18.58]]}, "structure_relaxed_in_r2scan": {"lattice_angstrom": [[4.615, 2.664, 0.0], [-7.692, 7.993, 0.0], [4.957, -2.48, 35.807]], "species": ["Pt", "Pt", "Pt", "Pt", "Pt", "Pt", "Zn", "Zn", "Zn", "Zn", "Zn", "Zn", "Pt", "Pt", "Pt", "Pt", "Pt", "Pt", "Si", "Si", "Si", "Si", "Si", "Si", "Si", "Si", "C", "C", "C", "C", "C", "C", "C", "Si", "Si", "Si", "Si", "Si", "Si", "Si", "C", "C", "C", "C", "C", "C", "C", "Si", "Si", "Si", "Si", "Si", "Si", "Si", "C", "C", "C", "C", "C", "C", "C", "Si", "Si", "Si", "Si", "Si", "Si", "Si", "C", "C", "C", "C", "C", "C", "C", "Si", "Si", "Si", "Si", "Si", "Si", "Si", "C", "C", "C", "C", "C", "C", "C", "Si", "Si", "Si", "Si", "Si", "Si", "Si", "C", "C", "C", "C", "C", "C", "C", "Si", "Si", "Si", "Si", "Si", "Si", "Si", "C", "C", "C", "C", "C", "C", "C", "Si", "Si", "Si", "Si", "Si", "Si", "Si", "C", "C", "C", "C", "C", "C", "C", "Si", "Si", "Si", "Si", "Si", "Si", "Si", "Pt", "Pt", "Pt", "Pt", "Pt", "Pt", "Zn", "Zn", "Zn", "Zn", "Zn", "Zn", "Pt", "Pt", "Pt", "Pt", "Pt", "Pt", "Zn", "Zn", "Zn", "Zn", "Zn", "Zn", "Pt", "Pt", "Pt", "Pt", "Pt", "Pt", "Zn", "Zn", "Zn", "Zn", "Zn", "Zn"], "cartesian_positions_angstrom": [[-5.824, 6.368, -15.782], [-3.555, 7.766, -15.785], [0.131, 1.45, -15.762], [-1.769, 4.729, -15.761], [2.388, 2.813, -15.746], [0.542, 6.005, -15.747], [-1.907, 2.462, -14.672], [-5.578, 8.519, -14.291], [-1.573, 6.907, -14.283], [-3.251, 9.911, -14.251], [-3.817, 5.564, -14.239], [0.408, 3.796, -14.164], [-1.76, 4.5, -12.815], [-0.055, 1.56, -12.815], [-5.907, 6.49, -12.752], [-3.494, 7.642, -12.748], [0.29, 6.24, -12.707], [2.476, 2.461, -12.703], [2.256, 4.854, -12.325], [-3.115, 7.149, -10.465], [-6.134, 7.051, -10.464], [0.027, 7.038, -10.434], [3.033, 1.833, -10.431], [-1.558, 4.461, -10.43], [0.008, 1.752, -10.429], [1.568, 4.457, -10.196], [-1.565, 6.24, -9.804], [-6.146, 8.847, -9.803], [-4.595, 6.173, -9.799], [-3.103, 8.92, -9.798], [-0.008, 3.549, -9.785], [-3.06, 3.577, -9.662], [3.106, 3.554, -9.662], [-1.55, 6.229, -7.897], [-6.15, 8.866, -7.897], [-4.606, 6.204, -7.9], [-3.082, 8.896, -7.899], [-0.008, 3.548, -7.872], [-3.072, 3.57, -7.819], [3.095, 3.548, -7.819], [-4.61, 7.988, -7.266], [-1.54, 8.001, -7.265], [-0.01, 5.332, -7.246], [1.536, 2.654, -7.246], [-3.074, 5.344, -7.225], [-7.677, 7.988, -7.224], [-1.535, 2.667, -7.212], [-4.613, 7.992, -5.365], [-3.076, 5.339, -5.346], [-1.538, 7.996, -5.364], [-1.535, 2.667, -5.337], [-0.006, 5.33, -5.353], [0.009, -0.005, -5.345], [1.536, 2.659, -5.353], [1.543, 0.886, -4.713], [-4.618, 6.22, -4.717], [-3.076, 8.877, -4.717], [-3.079, 3.556, -4.713], [-1.538, 6.222, -4.713], [3.078, 3.55, -4.714], [0.003, 3.555, -4.709], [1.538, 0.888, -2.831], [-4.615, 6.217, -2.831], [-3.077, 8.882, -2.831], [-3.077, 3.553, -2.831], [-1.538, 6.217, -2.831], [3.077, 3.553, -2.831], [0.0, 3.553, -2.831], [0.0, 1.776, -2.204], [-6.153, 7.105, -2.204], [-4.615, 9.77, -2.204], [0.0, 7.105, -2.204], [-3.077, 7.105, -2.204], [1.538, 4.441, -2.204], [-1.538, 4.441, -2.204], [0.0, 1.776, -0.317], [-6.153, 7.105, -0.317], [-4.615, 9.77, -0.317], [0.0, 7.105, -0.317], [-3.077, 7.105, -0.317], [1.538, 4.441, -0.317], [-1.538, 4.441, -0.317], [-4.615, 7.993, 0.307], [-3.077, 5.329, 0.307], [-1.538, 7.993, 0.307], [-1.538, 2.664, 0.307], [0.0, 5.329, 0.307], [0.0, 0.0, 0.307], [1.538, 2.664, 0.307], [-4.615, 7.993, 2.2], [-3.077, 5.329, 2.2], [-1.538, 7.993, 2.2], [-1.538, 2.664, 2.2], [0.0, 5.329, 2.2], [0.0, 0.0, 2.2], [1.538, 2.664, 2.2], [0.0, 1.776, 2.831], [-6.153, 7.105, 2.831], [-4.615, 9.77, 2.831], [0.0, 7.105, 2.831], [-3.077, 7.105, 2.831], [1.538, 4.441, 2.831], [-1.538, 4.441, 2.831], [0.0, 1.772, 4.725], [-6.152, 7.106, 4.726], [-4.623, 9.772, 4.708], [-0.003, 7.106, 4.725], [-3.079, 7.096, 4.708], [1.538, 4.442, 4.71], [-1.537, 4.438, 4.71], [1.548, 0.888, 5.37], [-4.61, 6.223, 5.37], [-3.093, 8.871, 5.319], [-3.073, 3.554, 5.343], [-1.545, 6.205, 5.344], [3.064, 3.552, 5.345], [0.004, 3.553, 5.342], [-3.102, 8.866, 7.182], [0.007, 3.552, 7.223], [-3.072, 3.557, 7.225], [3.056, 3.553, 7.232], [-1.549, 6.197, 7.231], [-6.144, 8.887, 7.272], [-4.605, 6.22, 7.273], [4.595, 2.665, 7.773], [-1.548, 7.973, 7.773], [-1.53, 2.662, 7.842], [0.002, 5.335, 7.838], [1.53, 2.671, 7.915], [-3.076, 5.317, 7.916], [-4.616, 7.991, 7.983], [-2.964, 10.254, 9.555], [-1.831, 8.284, 9.556], [0.124, 5.645, 9.681], [-1.194, 2.611, 9.686], [1.212, 2.691, 9.82], [-3.222, 5.028, 9.821], [-4.49, 8.061, 9.992], [1.671, 4.666, 11.112], [-1.283, 4.446, 11.109], [3.205, 2.243, 11.267], [-2.608, 6.984, 11.274], [-4.99, 5.918, 11.302], [1.092, 0.711, 11.303], [-2.441, 9.246, 12.808], [-1.04, 1.676, 12.839], [-0.602, 6.246, 12.838], [1.163, 2.936, 12.915], [-3.029, 4.864, 12.916], [-4.662, 7.964, 12.93], [-0.902, 3.958, 14.111], [1.442, 5.225, 14.104], [-5.018, 5.766, 14.282], [0.954, 0.766, 14.283], [3.244, 2.156, 14.291], [-2.665, 7.046, 14.29], [-0.602, 6.141, 15.67], [-2.42, 9.258, 15.78], [-1.133, 1.731, 15.669], [-2.932, 4.801, 15.684], [-4.714, 7.932, 15.772], [1.161, 3.049, 15.684], [-4.971, 5.683, 17.17], [0.904, 0.843, 17.172], [-0.882, 3.933, 17.071], [-2.658, 7.013, 17.149], [3.213, 2.18, 17.154], [1.429, 5.258, 17.069], [-0.602, 6.111, 18.562], [-2.427, 9.254, 18.659], [-1.157, 1.744, 18.56], [-2.912, 4.79, 18.584], [-4.719, 7.927, 18.56], [1.158, 3.073, 18.584]]}}], "notes_on_the_results": {"notes": ["the search could add or remove atoms at the chemical potentials given, as if from a reservoir, and the interface energy includes what that gained; had the two crystals been their only source, with pure elements left over, the same cells would give 2.04 J/m², or less if those elements reacted in turn"]}, "run_times": ["structure search with the learned potential PET-MAD, 5 runs (73 to 186 atoms): 310 to 974 s each on 16 vCPUs (AMD EPYC, Intel Xeon).", "r²SCAN relaxation in our DFT code, 3 runs (172 to 186 atoms): 137 to 396 s each on 16 vCPUs (AMD EPYC, Intel Xeon).", "r²SCAN single point in our DFT code (186 atoms): 505 s on 16 vCPUs (AMD EPYC).", "r²SCAN single point in our DFT code, 2 runs (172 to 174 atoms): 285 to 537 s each on 16 vCPUs (AMD EPYC, Intel Xeon)."]}